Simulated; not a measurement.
{"formula": "Zr6CBi", "space_group": "R-3", "property": "optical response and colour of a metal", "method": {"name": "r²SCAN", "program": "dft", "known_error": "In our tests on 21 metals, its reflectance near 633 nm missed the measured one by 4 percentage points in the median, but by 19 to 28 in copper, TiN and AuAl₂, and in an earlier test by 38 in VN."}, "notes": ["The spectrum is that of independent particles, without local fields or spin–orbit coupling. The free electrons' damping isn't calculated, but taken as 0.1 eV. The transitions between bands are smeared by 0.1 eV, and their lifetimes, which would smooth peaks and dips, are left out.", "A reflectance is a flat surface's at normal incidence, and the colour is that of its mirror reflection in daylight. They and ε are means over polarisations. The film is free-standing and has that mean ε, and the sunlight is AM1.5G. The sphere is far smaller than the wavelength, and a value for a range is a mean over photon energy.", "The lowest plasmon is taken as the first energy at which ε₁ rises through zero with an ε₂ under 2, or under 5 if that zero is sharp. The strongest peak of energy loss can lie far higher. Over 8 eV ε₁ often grazes zero, so the plasmon can be many eV wide, and another zero could have counted. Its energy hasn't been tested against measurement."], "values": {"unscreened_plasma_energy_of_free_electrons_eV": 2.26, "least_unscreened_plasma_energy_over_polarisations_eV": 2.15, "polarisation_of_plasmon_and_onset": "along c", "lowest_plasmon_eV": 16.32, "interband_onset_eV": null, "reflectance_percent": {"450 nm": 51, "550 nm": 52, "633 nm": 51, "650 nm": 52}, "permittivity_at_633_nm": {"ε1": 4.5, "ε2": 21}, "interband_ε2": {"0.5 eV": 57, "0.75 eV": 46, "1 eV": 36, "1.25 eV": 26, "1.5 eV": 27, "2 eV": 21, "3 eV": 16, "5 eV": 9.2}, "colour_CIELAB": {"L*": 77, "a*": -1, "b*": 1, "C*": 2}, "sunlight_absorbed_by_an_opaque_piece_percent": 45, "daylight_through_a_10_nm_film_percent": 21, "width_of_hyperbolic_range_eV": 0.0, "absorption_of_a_small_sphere_in_water_um2_per_um3": {"400 to 700 nm": 13, "700 to 1350 nm": 4.6}, "mean_interband_ε2_from_800_to_2500_nm": 37}, "structure": {"cell": {"a": 8.792, "c": 7.68}, "sites": [["Zr", "18f", 0.0801, 0.5076, 0.818], ["C", "3a", 0, 0, 0], ["Bi", "3b", 0, 0, 0.5]], "relaxed_in": "r²SCAN", "starting_structure": "a calculated one from the Alexandria database"}, "ground_state": {"method": "r²SCAN", "program": "dft", "energy_above_hull_meV_per_atom": 68, "magnetic_order": "none"}, "notes_on_the_results": {"notes": ["The free electrons' plasma energy is 2.26 eV (2.1 across c and 2.5 along c). The plasmon is given for light polarised along c, where the crystal conducts best. That polarisation's ε₁ first rises through zero at 0.24 eV, but with an ε₂ of 102 that is too damped to count as a plasmon. The lowest zero that is sharp, or has little loss, is the plasmon at 16.32 eV.", "For light polarised along c, the ε₂ of the transitions between bands is already over 1 at 0.3 eV, the lowest energy that is looked at, so no onset is given. A clear window, in which it stays under 1 just above the plasmon, is looked for only where the plasmon lies under 5 eV.", "The absorption of a small sphere of it in water has no strong, clear peak between 0.5 and 5 eV, but rises to 54 μm² per μm³ by 5 eV. The sphere's plasmon needs ε₁ near −3.5 and a small ε₂.", "From 4.21 eV to 5.07 eV, ε₁ is negative for one polarisation and positive for another, and that is the widest of several such stretches. But to count as hyperbolic it has to be larger in size than ε₂ in both, and no such range is 0.05 eV wide. Within that stretch it comes nearest at 4.64 eV, where ε is 0.91 + 9.3i across c and −5.6 + 11i along c."]}, "run_times": {"this_property": ["r²SCAN single point with independent-particle optics (8 atoms, 350 k-points, 125 bands, k·p interpolation between the k-points): 77 s on 4 vCPUs (AMD EPYC)."]}}